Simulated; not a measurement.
{"formula": "CaTiO3", "space_group": "Pm-3m", "property": "relaxed structure and ground state", "method": {"name": "optB86b-vdW", "program": "VASP 6.6.1", "in_general": "The crystal is relaxed with density functional theory in VASP, a plane-wave PAW code, using optB86b-vdW, a nonlocal van der Waals functional, with spin. DFT starts from a learned potential's guess (PET-MAD or PET-OMat) where that lies near the starting structure, and from the starting structure too where the guess goes far. A few collinear magnetic orders are tried wherever a moment survives, and the relaxation keeps the starting symmetry unless such an order lowers it. All this is at 0 K, for perfectly ordered crystals, without zero-point energy, spin–orbit coupling or a Hubbard U. VASP gives the energies, forces and stresses, and our own optimiser moves the atoms and the cell, with the stress corrected for the finite cutoff."}, "structure": {"cell": {"a": 3.857}, "sites": [["Ca", "1a", 0, 0, 0], ["Ti", "1b", 0.5, 0.5, 0.5], ["O", "3c", 0, 0.5, 0.5]], "relaxed_in": "optB86b-vdW", "starting_structure": "a calculated one from the Materials Project", "before_relaxation": {"space_group": "Pm-3m", "cell": {"a": 3.889}, "sites": [["Ca", "1a", 0, 0, 0], ["Ti", "1b", 0.5, 0.5, 0.5], ["O", "3c", 0, 0.5, 0.5]]}}, "values": {"volume_Å3_per_atom": 11.47, "density_g_per_cm3": 3.94, "formation_energy_eV_per_atom": -3.315, "band_gap_eV": 1.91, "least_direct_gap_eV": 2.36, "magnetic_order": "none"}, "notes_on_the_results": {"notes": ["Relaxed CaTiO₃: space group Pm-3m, 5 atoms in the primitive cell, 11.47 Å³ per atom, 3.94 g/cm³", "Neighbours: Ca has 12 O at 2.73 Å [CaO₁₂ cuboctahedron]. Ti has 6 O at 1.93 Å [TiO₆ octahedron]. O has 2 Ti at 1.93 Å (180° apart) and 4 Ca at 2.73 Å. The shortest Ca–Ti distance is 3.34 Å, Ca–Ca 3.86 Å and Ti–Ti 3.86 Å.", "Formation energy: −3.315 eV per atom, from fcc Ca (space group Fm-3m), ω-Ti (space group P6/mmm; optB86b-vdW puts this form 11 meV per atom lower than hcp Ti) and O₂ molecules.", "Magnetism: no moments survive from a start with parallel spins.", "Band gap (optB86b-vdW): 1.91 eV, indirect, from R to Γ. The least direct gap is 2.36 eV, at Γ."], "on_the_method": {"caveats": ["At room temperature the crystal is orthorhombic, so a measurement may be of that form and not of this one."]}}, "run_times": {"this_calculation": ["VASP, optB86b-vdW single point, 2 runs (5 atoms): 23 s (5×5×5 k-mesh, spin-polarised, light settings) and 33 s (500 k-points) on 16 vCPUs (AMD EPYC).", "The learned potential PET-OMat, finite-difference Hessian to precondition DFT's relaxation (5 atoms): 8 s on 4 vCPUs (AMD EPYC).", "VASP, optB86b-vdW relaxation (5 atoms, 5×5×5 k-mesh, 3 steps): 25 s on 16 vCPUs (Intel Xeon).", "VASP, optB86b-vdW single point with band energies (5 atoms, 256 k-points, bands at 49 k-points): 25 s on 16 vCPUs (AMD EPYC).", "Together these used 29 vCPU-minutes."]}}